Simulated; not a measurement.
{"material": "I4₁md NbAs(001) on P-62m Pt₂Ge(10-11)", "family": "joints between two conductors", "design": {"substrate": "Pt2Ge", "film": "NbAs", "fit": 1}, "method": "One abrupt interface between two stoichiometric slabs in vacuum, at 0 K, with the film strained to the substrate. Indices are on the axes of each space group's standard setting. Each crystal was relaxed beforehand in r²SCAN+rVV10 in VASP. The learned potential PET-MAD ranked its faces and endings, and with D3 chose the arrangement, and but for magnetic metals and some other magnets set the film's thinning and inner displacements and each slab's far face, which DFT holds as they are. On earlier builds of our DFT code (PAW, 480 eV, dipole correction), r²SCAN+rVV10 first relaxed up to 6 Å on each side of the interface, and the same atoms of each slab alone, for up to three pairs of endings. The reported pair is the one that then had the highest work of separation less the cost of its two cuts, which is the potential's less what the bare slabs gain in DFT. The (001) of NbAs is cut with its metal outermost. Wherever its bare slab's outer plane isn't yet wholly of As, the method starts that slab again with its outer bilayer slid and turned over, so that each Nb lies over an atom of As in the next bilayer, and each As over one of Nb. The film is then joined to the substrate again. PET-MAD, with D3, tries 48 placings of the two relaxed slabs as rigid bodies, and r²SCAN+rVV10 relaxes the best. That cell ends 0.64 J/m² above the first, so the first is reported. In the reported joined cell, NbAs's outer plane is still wholly of Nb. The other bare slab is the search's own, and may not be its lowest.", "check_against_measurements": {"summary": "The works were compared with published values for 30 pairs. The 6 pairs of solid elements, whose values rest on estimated surface energies, were 0.27 J/m² off (root mean square), but the 24 of a metal on a carbide, nitride or boride, mostly measured as liquid drops and then raised by 28% (the median by which the solid metals' calculated surface energies exceed their liquids' measured surface tensions), were 1.3 J/m² too high on average, and their differences hardly beat predicting none (1.15 against 1.26 J/m²). The work functions of 41 faces, nearly all of elements, were 0.31 eV off, and 0.11 eV too low on average. Works between other compounds, and the distance, are unchecked. About a fifth of the library was added after this comparison: most of its magnets, ordered alloys and semimetals, every crystal of over 24 atoms, and those with Pr, Nd or a noble gas.", "properties": {"work of separation": {"bar": "missed, with an error in a change of 1.18 J/m², against a bar of 0.45 and 1.44 for predicting no change", "least_change_taken_as_resolved": "1.45 J/m²"}, "contact potential": {"bar": "missed, with an error in a change of 0.41 eV, against a bar of 0.30 and 0.82 for predicting no change", "least_change_taken_as_resolved": "0.45 eV"}}}, "warnings": ["Nothing tests how far the two crystals would react in time, or whether this interface could be grown. Other faces, endings or oxygen contents can give very different values."], "caution": "Some of these results are doubtful; see the notes after them.", "substrate": {"formula": "Pt2Ge", "space_group": "P-62m", "lattice_lengths_A": [6.712, 6.712, 3.548], "face": "(10-11)", "cells_in_the_ending": 1, "outer_planes_before_relaxing": "Pt, Pt at 0.4 Å, PtGe at 0.9 Å, PtGe at 1.5 Å", "on_the_relaxed_bare_face": "each element's outermost atom lies at a depth of 0.0 Å for Pt and 0.0 Å for Ge", "bare_work_function_eV": 5.13}, "film": {"formula": "NbAs", "space_group": "I4_1md", "lattice_lengths_A": [3.454, 3.454, 11.718], "face": "(001)", "cells_in_the_ending": 1, "outer_planes_before_relaxing": "Nb, As at 1.0 Å, Nb at 2.9 Å", "on_the_relaxed_bare_face": "each element's outermost atom lies at a depth of 0.0 Å for As and 1.1 Å for Nb", "note": "The lattice lengths are the unstrained crystal's, and the bare levels the strained film's.", "bare_work_function_eV": 4.46}, "fit": "4 cells of NbAs(001) on 1 of Pt₂Ge(10-11), with [100] along [1-210], in 45.7 Å² and 68 atoms; the film is strained by −1.4% and −2.8% in the plane and +2.4% along its normal", "values": {"work_of_separation_J_per_m2": 2.44, "shortest_distance_across_A": 2.67, "contact_potential_eV": -0.68}, "standard_errors": {}, "definitions": {"work_of_separation_J_per_m2": "The energy to part the interface into two relaxed slabs, with the film still strained.", "shortest_distance_across_A": "The shortest distance between an atom of the substrate and one of the film.", "contact_potential_eV": "The film's work function less the substrate's, on the bare faces that join."}, "search": ["the learned potential PET-MAD, with D3's dispersion, relaxed 32 placings of 2 pairs of endings, and has a work of separation of 4.61 J/m² for this one, against its own bare slabs", "Pt₂Ge ends, before relaxing and in one cell of its face, in Pt, Pt at 0.4 Å, PtGe at 0.9 Å, PtGe at 1.5 Å", "NbAs ends, before relaxing and in one cell of its face, in Nb, As at 1.0 Å, Nb at 2.9 Å"], "other_endings": ["ranked 0.35 J/m² behind, before the first pair was started again, was the pair with Pt₂Ge ending in Pt, PtGe at 0.6 Å, PtGe at 1.1 Å, PtGe at 1.7 Å", "only the first pair of endings was started again, so the others' values aren't given"], "bonding": "shortest distance across 2.67 Å (As–Pt, the film's atom first); contacts within 1.17 times their covalent radii and 0.7 Å of both atoms' shortest: As–Pt 6.6 per nm² at 2.67–2.82 Å, Nb–Pt 32.8 per nm² at 2.71–3.18 Å, Nb–Ge 4.4 per nm² at 2.93–3.06 Å", "structure": {"cell_A": [[6.712, 0.0, 0.0], [3.356, 6.81, 0.0], [0.0, 0.0, 35.84]], "symbols": "Pt Pt Ge Pt Ge Ge Pt Pt Pt Pt Pt Ge Pt Ge Ge Pt Pt Pt Pt Pt Ge Pt Ge Ge Pt Pt Pt Pt Pt Ge Pt Ge Ge Pt Pt Pt As Nb As Nb As Nb As Nb As Nb As Nb As Nb As Nb As Nb As Nb As Nb As Nb As Nb As Nb As Nb As Nb", "substrate_atoms": 36, "positions_from_the_learned_potential_A": [[7.6, 5.56, 6.54], [2.43, 3.25, 6.98], [6.63, 3.29, 6.89], [0.75, 1.01, 7.57], [3.22, 0.86, 7.19], [3.25, 5.56, 7.01], [5.39, 5.2, 8.04], [4.76, 2.47, 8.36], [8.61, 6.55, 8.91], [7.69, 3.73, 9.29], [2.51, 1.17, 9.78], [6.72, 1.34, 10.09], [4.15, 5.72, 10.48], [6.68, 5.65, 10.41], [3.3, 3.4, 10.3], [5.61, 3.26, 11.14], [4.63, 0.62, 11.58], [8.61, 4.62, 11.95], [1.27, 1.82, 12.32], [5.91, 5.99, 12.85], [3.42, 6.28, 12.93], [4.22, 3.85, 13.72], [6.73, 3.63, 13.53], [3.36, 1.44, 13.55], [5.68, 1.33, 14.18], [8.14, 5.41, 14.57], [1.89, 2.66, 15.07], [4.55, 6.56, 15.21], [5.82, 3.86, 17.58], [3.82, 4.29, 16.14], [4.14, 1.73, 16.73], [6.67, 1.79, 16.46], [6.69, 5.97, 16.45], [9.17, 6.27, 17.1], [1.96, 3.59, 17.72], [1.81, 0.71, 17.78], [3.79, 3.86, 29.3], [2.11, 2.16, 28.32], [3.79, 2.16, 26.32], [2.11, 3.86, 25.3], [2.11, 2.15, 23.34], [3.79, 3.87, 22.37], [5.45, 3.92, 20.42], [3.78, 5.48, 19.32], [7.14, 3.86, 29.3], [5.47, 2.16, 28.32], [7.14, 2.16, 26.32], [5.47, 3.86, 25.3], [5.46, 2.15, 23.34], [7.14, 3.86, 22.36], [2.11, 3.85, 20.43], [7.17, 5.55, 19.28], [3.79, 0.45, 29.3], [5.47, 5.56, 28.32], [7.14, 5.57, 26.32], [2.11, 0.46, 25.3], [5.46, 5.58, 23.35], [3.79, 0.45, 22.32], [5.44, 0.4, 20.35], [3.82, 2.2, 19.36], [0.43, 0.45, 29.3], [8.83, 5.56, 28.32], [3.79, 5.57, 26.32], [5.47, 0.46, 25.3], [8.82, 5.57, 23.35], [0.43, 0.46, 22.3], [2.12, 0.41, 20.36], [7.08, 2.18, 19.55]], "relaxed_positions_A": [[7.6, 5.56, 6.54], [2.43, 3.25, 6.98], [6.63, 3.29, 6.89], [0.75, 1.01, 7.57], [3.22, 0.86, 7.19], [3.25, 5.56, 7.01], [5.39, 5.2, 8.04], [4.76, 2.47, 8.36], [8.61, 6.55, 8.91], [7.69, 3.73, 9.29], [2.51, 1.17, 9.78], [6.72, 1.34, 10.09], [4.15, 5.72, 10.48], [6.68, 5.65, 10.41], [3.3, 3.4, 10.3], [5.61, 3.26, 11.14], [4.63, 0.62, 11.58], [8.61, 4.62, 11.95], [1.27, 1.82, 12.32], [5.89, 6.04, 12.9], [3.39, 6.32, 12.9], [4.21, 3.87, 13.73], [6.72, 3.67, 13.52], [3.39, 1.48, 13.52], [5.71, 1.39, 14.18], [8.12, 5.44, 14.58], [1.84, 2.62, 15.02], [4.49, 6.48, 15.26], [5.74, 3.87, 17.62], [3.73, 4.32, 16.17], [4.12, 1.8, 16.64], [6.66, 1.8, 16.48], [6.66, 5.92, 16.45], [9.06, 6.34, 17.15], [1.84, 3.64, 17.63], [1.87, 0.74, 17.73], [3.75, 3.86, 29.35], [2.07, 2.16, 28.38], [3.75, 2.16, 26.37], [2.07, 3.87, 25.36], [2.07, 2.15, 23.38], [3.75, 3.87, 22.39], [5.42, 3.88, 20.42], [3.76, 5.5, 19.33], [7.1, 3.86, 29.35], [5.43, 2.16, 28.38], [7.1, 2.16, 26.37], [5.43, 3.87, 25.36], [5.43, 2.16, 23.38], [7.1, 3.86, 22.37], [2.07, 3.85, 20.42], [7.12, 5.55, 19.31], [3.75, 0.46, 29.35], [5.43, 5.56, 28.38], [7.1, 5.57, 26.37], [2.07, 0.46, 25.36], [5.43, 5.57, 23.38], [3.75, 0.46, 22.35], [5.41, 0.42, 20.34], [3.73, 2.2, 19.32], [0.39, 0.46, 29.35], [8.79, 5.56, 28.38], [3.75, 5.57, 26.37], [5.43, 0.46, 25.36], [8.78, 5.57, 23.39], [0.39, 0.46, 22.34], [2.08, 0.43, 20.38], [7.07, 2.15, 19.49]], "largest_force_eV_per_A": 0.061}, "notes_on_the_results": {"warnings": ["The joined cell has rearranged, moving an atom of Pt in Pt₂Ge by 1.8 Å, and another search could end elsewhere.", "In the joined cell, through much of the slab of Pt₂Ge, some distances between neighbours have changed by about 0.6 Å beyond any strain, so it may no longer have the structure that is named.", "Alone, the slab of NbAs has rearranged, moving an atom of Nb by 2.1 Å. Its bare levels are that slab's, and the work is measured against it.", "The new slab is one more start, and not a search of the face's reconstructions, and the second joined cell is one more placing. A lower joined cell would have a higher work, and could have another line-up and dipole. The comparison with measurements had each search's own bare slabs and joined cell, so it doesn't test a work that is found this way.", "The pairs of endings were ranked before this one was started again, and another could come first if it were too. The standard errors don't allow for that."]}, "run_times": ["structure search with the learned potential PET-MAD and D3 (68 atoms): 197 s on 16 vCPUs (AMD EPYC).", "r²SCAN+rVV10 relaxation of a slab in our DFT code, 5 runs (32 to 68 atoms): 95 to 506 s each on 16 vCPUs (Intel Xeon).", "r²SCAN+rVV10 single point of a slab in our DFT code, 5 runs (32 to 68 atoms): 45 to 467 s each on 16 vCPUs (Intel Xeon).", "r²SCAN+rVV10 single point of a slab in our DFT code, 2 runs (68 atoms): 133 to 493 s each on 16 vCPUs (AMD EPYC, Intel Xeon).", "r²SCAN+rVV10 single point of a slab in our DFT code, 3 runs (32 to 36 atoms): 114 to 123 s each on 8 vCPUs (AMD EPYC, Intel Xeon).", "r²SCAN+rVV10 relaxation of a slab in our DFT code (32 atoms): 181 s on 8 vCPUs (AMD EPYC).", "search of a film's placings with the learned potential PET-MAD and D3 (68 atoms): 58 s on 16 vCPUs (AMD EPYC).", "r²SCAN+rVV10 relaxation of a slab in our DFT code (68 atoms): 337 s on 16 vCPUs (AMD EPYC)."]}